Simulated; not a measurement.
{"formula": "Ca2Pd6Ge", "space_group": "C2/m", "property": "electric field gradients and quadrupole couplings", "method": {"name": "r²SCAN", "program": "our DFT code", "known_error": "In our tests on 74 crystals, 83 quadrupole couplings of various elements lay typically 10% from the measured ones, and within 25% four times in five, though small ones can be far off."}, "notes": ["The gradients are for atoms at rest. Vzz is the tensor's principal value of largest size. A coupling is the size of eQVzz/h, for the isotope's tabulated quadrupole moment Q (Stone, IAEA, INDC(NDS)-0833, 2021). A site's number counts its element's sites in the structure's order."], "caution": "Some of these results are doubtful; see the notes after them.", "values": {"sites": {"Ca": {"Vzz_1e21_V_per_m2": 0.74, "asymmetry": 0.05, "Vzz_axis": "at 74° to its shortest bond (to Pd)", "isotope": "43Ca", "quadrupole_coupling_size_MHz": 0.732, "highest_NQR_line_MHz": 0.157}, "Pd1": {"Vzz_1e21_V_per_m2": -6.84, "asymmetry": 0.52, "isotope": "105Pd", "quadrupole_coupling_size_MHz": 109, "highest_NQR_line_MHz": 31.2}, "Pd2": {"Vzz_1e21_V_per_m2": -9.13, "asymmetry": 0.43, "isotope": "105Pd", "quadrupole_coupling_size_MHz": 146, "highest_NQR_line_MHz": 42.3}, "Ge": {"Vzz_1e21_V_per_m2": -9.42, "asymmetry": 0.17, "isotope": "73Ge", "quadrupole_coupling_size_MHz": 44.7, "highest_NQR_line_MHz": 7.43}}}, "structure": {"cell": {"a": 9.801, "b": 5.653, "c": 6.058, "beta": 105.15}, "sites": [["Ca", "4i", 0.3588, 0, 0.1614], ["Pd", "4i", 0.1181, 0, 0.692], ["Pd", "8j", 0.1365, 0.2569, 0.3105], ["Ge", "2a", 0, 0, 0]], "relaxed_in": "r²SCAN", "starting_structure": "a calculated one from the Alexandria database"}, "ground_state": {"method": "r²SCAN", "program": "our DFT code", "energy_above_hull_meV_per_atom": 34, "magnetic_order": "none"}, "notes_on_the_results": {"notes": ["The gradient at Pd1 and Pd2 is what is left of large parts that cancel. In our repeats of gradients over 0.3 × 10²¹ V/m² that passed our other checks, our DFT code's and VASP's sizes differed by over a quarter at 3 of 36 sites of Pd and 12 of 55 of Pt.", "At Pd1, Pd2 and Ge, a coarser mesh of k-points may change the gradient by up to a quarter, or by 0.04 × 10²¹ V/m² where it is small.", "The remaining notes are on the crystal's structure and ground state.", "The crystal lies 34 meV per atom above another structure of this formula, one built by analogy with a form of Ca₂Pd₆Si, in space group R-3m."]}, "run_times": {"this_property": ["Our DFT code, r²SCAN single point with electric field gradients, 2 runs (9 atoms): 21 s (1,089 k-points) and 48 s (2,700 k-points) on 16 vCPUs (AMD EPYC)."]}}